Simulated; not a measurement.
{"formula": "Ba6AsS4", "space_group": "Cmcm", "property": "electric field gradients and quadrupole couplings", "method": {"name": "r²SCAN+rVV10", "program": "dft", "known_error": "In our tests on 74 crystals, none a known magnet or with a U, 83 quadrupole couplings lay typically 10% from the measured ones, but small ones can be far off, and in four salts with nearly degenerate d orbitals Fe's Mössbauer splittings were mostly 1.6 to 3 times too large."}, "notes": ["The gradients are for atoms at rest. Vzz is the tensor's principal value of largest size. A coupling is the size of eQVzz/h, for the isotope's tabulated quadrupole moment Q (Stone, IAEA, INDC(NDS)-0833, 2021). A site's number counts its element's sites in the structure's order.", "The gradients are those of the magnetic state, whose order, uneven filling of the orbitals or slight distortion can give a site a gradient or an asymmetry that the structure's symmetry forbids. Where it makes a site's atoms differ, the largest is given. An NQR line leaves out the hyperfine field of that order, which would split it.", "The remaining notes are on the crystal's structure and ground state.", "r²SCAN+rVV10 can give a metal moments that are too large, or that the real one lacks, and can choose the wrong order."], "caution": "Some of these results are doubtful; see the notes after them.", "values": {"sites": {"Ba1": {"Vzz_1e21_V_per_m2": -2.98, "asymmetry": 0.35, "isotope": "137Ba", "quadrupole_coupling_size_MHz": 17.0, "highest_NQR_line_MHz": 8.69}, "Ba2": {"Vzz_1e21_V_per_m2": -0.82, "asymmetry": 0.74, "isotope": "137Ba", "quadrupole_coupling_size_MHz": 4.67, "highest_NQR_line_MHz": 2.54}, "Ba3": {"Vzz_1e21_V_per_m2": 8.81, "asymmetry": 0.2, "isotope": "137Ba", "quadrupole_coupling_size_MHz": 50.3, "highest_NQR_line_MHz": 25.3}, "Ba4": {"Vzz_1e21_V_per_m2": 8.5, "asymmetry": 0.28, "isotope": "137Ba", "quadrupole_coupling_size_MHz": 48.5, "highest_NQR_line_MHz": 24.6}, "As": {"Vzz_1e21_V_per_m2": -8.61, "asymmetry": 0.63, "Vzz_axis": "along a", "isotope": "75As", "quadrupole_coupling_size_MHz": 64.7, "highest_NQR_line_MHz": 34.4}, "S1": {"Vzz_1e21_V_per_m2": -0.58, "asymmetry": 0.1, "isotope": "33S", "quadrupole_coupling_size_MHz": 0.978, "highest_NQR_line_MHz": 0.49}, "S2": {"Vzz_1e21_V_per_m2": -0.43, "asymmetry": 0.87, "isotope": "33S", "quadrupole_coupling_size_MHz": 0.716, "highest_NQR_line_MHz": 0.401}}}, "structure": {"cell": {"a": 4.554, "b": 14.806, "c": 22.777}, "sites": [["Ba", "4a", 0, 0, 0], ["Ba", "4c", 0, 0.1796, 0.25], ["Ba", "8f", 0, 0.2743, 0.585], ["Ba", "8f", 0, 0.4519, 0.1664], ["As", "4c", 0, 0.8421, 0.25], ["S", "8f", 0, 0.0918, 0.1243], ["S", "8f", 0, 0.3618, 0.0419]], "relaxed_in": "r²SCAN+rVV10", "starting_structure": "a calculated one from the Alexandria database"}, "ground_state": {"method": "r²SCAN+rVV10", "program": "dft", "energy_above_hull_meV_per_atom": 37, "magnetic_order": "ferromagnetic", "kind_of_order_is_decided_in_this_method": false}, "notes_on_the_results": {"notes": ["By Löwdin's projections, As's p orbital along the axis of Vzz holds 1.38 electrons, and the two across it 1.33 each on average. These counts move charge from anions to cations, so they compare only between sites with like neighbours, and to about 0.03 electron. In our tests an imbalance of under 0.2 electron followed the gradient poorly.", "At Ba1, Ba2, Ba3, Ba4, S1 and S2, a coarser mesh of k-points may change the gradient by up to a quarter, or by 0.04 × 10²¹ V/m² where it is small.", "Where the asymmetry is near 1, Vzz's sign and axis say little.", "The remaining notes are on the crystal's structure and ground state.", "The magnetic order is undecided, since a rougher run with opposed spins, which are slight within the atomic spheres, ended near or below parallel spins and wasn't followed up.", "The ground state's bands, in r²SCAN+rVV10, touch or overlap only slightly, and that functional can close a real gap."]}, "run_times": {"this_property": ["r²SCAN+rVV10 single point with electric field gradients, 2 runs (22 atoms, spin-polarised): 2.0 min (225 k-points) and 3.6 min (300 k-points) on 16 vCPUs (AMD EPYC).", "r²SCAN+rVV10 single point (22 atoms, 225 k-points, spin-polarised): 2.7 min on 16 vCPUs (AMD EPYC).", "Together these used 2.2 vCPU-hours."]}}